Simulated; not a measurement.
{"formula": "FeP4", "space_group": "C222_1", "property": "Seebeck coefficient against doping and temperature", "of": {"carriers": "electrons"}, "method": {"name": "Boltzmann equation at a constant relaxation time, on r²SCAN's bands with spin–orbit coupling", "program": "The DFT code and BoltzTraP2 26.3.1", "known_error": "In our only tests with gaps over 1 eV in r²SCAN, on three oxides and TiCoSb, whose gaps reach 2.2 eV, it fell short of all 14 measured coefficients, typically by a third."}, "notes": ["BoltzTraP2 interpolated the bands from 385 k-points that symmetry leaves distinct, and misses further points near the edges by about 1 meV.", "Each mass is that of one parabolic band with as many electrons and the same conductivity or Seebeck coefficient. Those are of the electrons alone, and count the undoped crystal's own among them.", "The values without an axis are for grains of all orientations side by side.", "While one sign of carrier conducts, the coefficient depends on how the relaxation time changes with energy, and not on its length. The second set of values has scattering in proportion to the density of states, which in doped crystals missed measurements by more, nearly always falling short, and sometimes had the wrong sign.", "Doping only moves the Fermi level in the static crystal's bands, which is crude at 10²¹ per cm³. Phonon drag and polarons are left out, and whether the crystal can be so doped or so heated isn't calculated.", "The remaining notes are on the crystal's structure and ground state.", "A real form can lie above another if it is made at high pressure or temperature. DFT can also misrank two forms, as r²SCAN puts rutile above anatase, and hcp Co above bcc.", "r²SCAN puts the magnetic metals Cr, Fe and Co too low in energy beside many of their compounds, so one that has been made can seem unstable, most of all where that element is among its competing phases.", "The gap in r²SCAN is typically 20 to 30% too narrow, by our tests."], "caution": "Some of these results are doubtful; see the notes after them.", "structure": {"cell": {"a": 4.989, "b": 10.205, "c": 5.53}, "sites": [["Fe", "4b", 0, 0.1736, 0.25], ["P", "8c", 0.1802, 0.1823, 0.6339], ["P", "8c", 0.2116, 0.4812, 0.6976]], "relaxed_in": "r²SCAN", "starting_structure": "a measured one from the Crystallography Open Database"}, "values": {"net_doping_per_cm3": [1e+18, 1e+19, 1e+20, 1e+21], "seebeck_coefficient_microvolt_per_K": {"300 K": [-540, -347, -186, -87], "600 K": [-694, -497, -308, -148], "900 K": [-624, -566, -372, -190]}, "seebeck_coefficient_with_scattering_by_density_of_states_microvolt_per_K": {"300 K": [-424, -234, -83, -30], "600 K": [-562, -366, -182, -59], "900 K": [-519, -447, -257, -97]}, "seebeck_coefficient_by_axis_microvolt_per_K": {"a": {"300 K": [-534, -341, -177, -80], "600 K": [-678, -481, -292, -136], "900 K": [-556, -550, -358, -179]}, "b": {"300 K": [-547, -354, -187, -84], "600 K": [-696, -499, -309, -156], "900 K": [-602, -574, -381, -202]}, "c": {"300 K": [-541, -348, -193, -91], "600 K": [-703, -506, -316, -152], "900 K": [-670, -571, -376, -192]}}, "conductivity_over_relaxation_time_1e18_per_ohm_m_s": {"300 K": [0.039, 0.38, 3.6, 32], "600 K": [0.033, 0.32, 3.2, 28], "900 K": [0.033, 0.27, 2.6, 24]}, "conductivity_over_relaxation_time_by_axis_1e18_per_ohm_m_s": {"a": {"300 K": [0.038, 0.37, 3.5, 26], "600 K": [0.029, 0.29, 2.8, 22], "900 K": [0.028, 0.22, 2.2, 18]}, "b": {"300 K": [0.022, 0.22, 2.2, 18], "600 K": [0.019, 0.19, 1.9, 16], "900 K": [0.02, 0.16, 1.6, 14]}, "c": {"300 K": [0.056, 0.56, 5.2, 52], "600 K": [0.05, 0.5, 4.9, 46], "900 K": [0.051, 0.42, 4.2, 38]}}, "undoped_seebeck_coefficient_microvolt_per_K": {"600 K": -173, "900 K": -147}, "undoped_seebeck_coefficient_with_scattering_by_density_of_states_microvolt_per_K": {"600 K": -235, "900 K": -106}, "undoped_seebeck_coefficient_by_axis_microvolt_per_K": {"a": {"600 K": 33, "900 K": 18}, "b": {"600 K": -37, "900 K": -60}, "c": {"600 K": -408, "900 K": -310}}, "undoped_conductivity_over_relaxation_time_1e18_per_ohm_m_s": {"600 K": 0.00026, "900 K": 0.018}, "undoped_conductivity_over_relaxation_time_by_axis_1e18_per_ohm_m_s": {"a": {"600 K": 0.00028, "900 K": 0.018}, "b": {"600 K": 0.00017, "900 K": 0.012}, "c": {"600 K": 0.00034, "900 K": 0.024}}, "undoped_carriers_of_each_sign_per_cm3": {"600 K": 4600000000000000.0, "900 K": 3.9e+17}, "fermi_level_above_the_conduction_band_bottom_eV": {"300 K": [-0.08, -0.02, 0.05, 0.18], "600 K": [-0.25, -0.13, -0.01, 0.15], "900 K": [-0.45, -0.28, -0.1, 0.1]}, "conductivity_mass_in_electron_masses": {"300 K": [0.73, 0.73, 0.78, 0.88], "600 K": [0.87, 0.87, 0.89, 1.0], "900 K": [1.1, 1.1, 1.1, 1.2]}, "seebeck_mass_in_electron_masses": {"300 K": [1.4, 1.5, 1.8, 3.1], "600 K": [2.4, 2.4, 2.5, 3.0], "900 K": [2.7, 2.8, 2.8, 2.9]}, "highest_power_factor_over_relaxation_time_1e10_W_per_m_K2_s": {"300 K": 24, "600 K": 62, "900 K": 86}, "doping_at_that_power_factor_per_cm3": {"300 K": 9e+20, "600 K": 1e+21, "900 K": 1e+21}, "seebeck_coefficient_at_that_power_factor_microvolt_per_K": {"300 K": -93, "600 K": -148, "900 K": -190}, "with_a_coefficient_of_at_least_100_microvolt_per_K": {"highest_power_factor_over_relaxation_time_1e10_W_per_m_K2_s": {"300 K": 24}, "doping_at_that_power_factor_per_cm3": {"300 K": 7e+20}, "seebeck_coefficient_at_that_power_factor_microvolt_per_K": {"300 K": -102}}, "gap_of_these_bands_eV": 1.07}, "ground_state": {"method": "r²SCAN", "program": "dft", "energy_above_hull_meV_per_atom": 27, "magnetic_order": "none"}, "notes_on_the_results": {"notes": ["The undoped crystal's own electrons and holes change the coefficient by 10 μV/K or more up to 10¹⁸ per cm³ at 900 K, and the second set's often at heavier doping and lower temperature too. Those values hang on the gap, and on giving electrons and holes the same relaxation time. r²SCAN usually makes a gap too narrow. HSE06 gives these bands a gap of 1.81 eV.", "The bands have a gap of 1.07 eV, against a gap of 1.10 eV without spin–orbit coupling.", "Within 0.3 eV of their bottom, the conduction bands have minima at a point near k = (0, 1, 0.39) (2 valleys, in one spin–orbit branch), at a point near k = (0, 1, 0.39) (2 valleys, in one spin–orbit branch, 0.02 eV higher), at a point near k = (0, 0, 0.29) (2 valleys, 0.10 eV higher), at a point near k = (0, 1, 0.33) (2 valleys, in one spin–orbit branch, 0.10 eV higher) and further off at other points. Here k is in the reciprocal axes of the conventional cell. Valleys with a barrier of under 15 meV between them count as one. Where the coupling parts the spins, a valley that is named for a point may lie beside it.", "The undoped values hang on the gap, and the coefficient above all on the assumption that electrons and holes have the same relaxation time. At 600 K they hold only for a perfect crystal, since a real one's defects can outnumber so few carriers. At 600 K the coefficient can be tens of μV/K off, since the sums count no state over 18 kT from the Fermi level. At 300 K the gap is too wide for the sums to give them.", "The highest power factor is sought among the dopings of 10¹⁷ to 10²¹ per cm³ that give the coefficient the carriers' own sign, and leave the Fermi level within 0.5 eV of the gap. At 600 and 900 K it is still rising at one of those limits. At 300 K its coefficient is under 100 μV/K in size, so the carriers' own conduction of heat would leave a poor thermoelectric.", "The remaining notes are on the crystal's structure and ground state.", "The crystal lies 27 meV per atom above another structure of this formula, a measured one (COD 1539808) in space group C2/c."]}, "run_times": {"this_property": ["r²SCAN+SOC single point with band energies, 3 runs (10 atoms, 72 k-points): from 15 s (bands at 60 k-points) to 28 s (bands at 151 k-points) on 16 vCPUs (AMD EPYC), summing to 70 s.", "BoltzTraP2, band interpolation and Boltzmann transport (10 atoms, 24 bands, 385 irreducible k-points): 12 s on 4 vCPUs (AMD EPYC).", "BoltzTraP2, band interpolation and search for valleys (10 atoms, 24 bands, 385 irreducible k-points): 4 s on 4 vCPUs (AMD EPYC).", "Together these used 20 vCPU-minutes."]}}